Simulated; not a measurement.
{"formula": "Gd5Au2Sb", "space_group": "I4/mcm", "property": "magnetic ground state among collinear orders", "method": {"name": "r²SCAN", "program": "dft", "known_error": "On compounds whose moments are Gd's in our tests, it told rightly whether a magnet has a net moment or is an antiferromagnet in 74 of 88, and gave a net moment to 14 of the 68 antiferromagnets. Its competing phases and elements may have used any of our builds. Put on one zero, their energies agreed within 0.13 meV per atom in nine of ten, but about one magnetic run in fifty ended in another state."}, "notes": ["The moments are spins alone, and a site's is that within a sphere whose radius is about 0.4 of its atom's shortest bond.", "A label such as Gd1 counts that element's sites, in the structure's order.", "The values with spin–orbit coupling rest on a further run, with no atom moved and the spins started along c. All the others leave it out.", "The polarisation is averaged over about 0.1 eV.", "r²SCAN can choose the wrong magnetic order in a metal."], "caution": "Some of these results are doubtful; see the notes after them.", "values": {"magnetic_order": "ferromagnetic", "kind_of_order_is_decided_in_this_method": true, "net_moment_μB_per_formula_unit": 40.29, "magnetisation_T": 2.15, "site_moments_μB": {"Gd1": 7.43, "Gd2": 7.39, "Au": 0.06, "Sb": -0.12}, "spin_polarisation_at_fermi_level_percent": 35, "with_spin_orbit": {"sizes_of_spin_moments_μB": {"Gd": 7.36}, "net_spin_moment_μB_per_formula_unit": 40.02}, "without_it_on_the_same_k_points": {"sizes_of_spin_moments_μB": {"Gd": 7.4}, "net_spin_moment_μB_per_formula_unit": 40.35}, "list_of_orders": [{"order": "parallel spins", "energy_meV_per_magnetic_atom": 0}, {"order": "spins opposed in none of the Gd2–Gd2 pairs at 3.54 Å, half of the Gd1–Gd2 pairs at 3.59 Å and none of the Gd2–Gd2 pairs at 3.63 Å", "energy_meV_per_magnetic_atom": 31}, {"order": "spins opposed in all of the Gd2–Gd2 pairs at 3.54 Å, half of the Gd1–Gd2 pairs at 3.59 Å and none of the Gd2–Gd2 pairs at 3.63 Å", "energy_meV_per_magnetic_atom": 38}]}, "structure": {"cell": {"a": 7.901, "c": 13.987}, "sites": [["Gd", "4c", 0, 0, 0], ["Gd", "16l", 0.1624, 0.6624, 0.1447], ["Au", "8h", 0.3691, 0.8691, 0], ["Sb", "4a", 0, 0, 0.25]], "relaxed_in": "r²SCAN", "starting_structure": "a calculated one from the Open Quantum Materials Database"}, "ground_state": {"method": "r²SCAN", "program": "dft", "energy_above_hull_meV_per_atom": 12}, "notes_on_the_results": {"notes": ["By their coarse meshes of k-points, the list's energies can be several meV off.", "This is the lowest state found from 16 collinear starts. The list's distances and energies, per Gd, are from rougher runs with fewer k-points, on the structure relaxed from parallel spins. With the two compared states relaxed and with the full k-points, the best other state (spins opposed in all of the Gd2–Gd2 pairs at 3.54 Å, half of Gd1–Gd2 at 3.59 Å and none of Gd2–Gd2 at 3.63 Å) lies 17.7 meV per Gd higher. The list leaves out further states, from +39 up.", "The best other state, which lay at +38 meV per Gd in the rougher runs, has relaxed into a structure that differs from the ground state's by a strain of up to 5.1% and shifts of up to 0.09 Å. A start with parallel spins that is relaxed from there reaches no clearly lower form."]}}